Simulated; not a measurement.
{"formula": "Ca2MgAl2Si3O12", "space_group": "P1", "property": "Seebeck coefficient against doping and temperature", "of": {"carriers": "electrons"}, "method": {"name": "Boltzmann equation at a constant relaxation time, on r²SCAN's bands with spin–orbit coupling", "program": "The DFT code and BoltzTraP2 26.3.1", "known_error": "In our only tests with gaps over 1 eV in r²SCAN, on three oxides and TiCoSb, whose gaps reach 2.2 eV, it fell short of all 14 measured coefficients, typically by a third."}, "notes": ["BoltzTraP2 interpolated the bands from 230 k-points that symmetry leaves distinct, and misses further points near the edges by about 1 meV.", "Each mass is that of one parabolic band with as many electrons and the same conductivity or Seebeck coefficient.", "The values without an axis are for grains of all orientations side by side. In so low a symmetry the axes are the conductivity's principal ones, which are found anew at each doping and temperature.", "While one sign of carrier conducts, the coefficient depends on how the relaxation time changes with energy, and not on its length. The second set of values has scattering in proportion to the density of states, which in doped crystals missed measurements by more, nearly always falling short, and sometimes had the wrong sign.", "The highest power factor is sought among the dopings of 10¹⁷ to 10²¹ per cm³ that give the coefficient the carriers' own sign, and leave the Fermi level within 0.5 eV of the gap.", "Doping only moves the Fermi level in the static crystal's bands, which is crude at 10²¹ per cm³. Phonon drag and polarons are left out, and whether the crystal can be so doped or so heated isn't calculated.", "The remaining notes are on the crystal's structure and ground state.", "The gap in r²SCAN is typically 20 to 30% too narrow, by our tests."], "caution": "Some of these results are doubtful; see the notes after them.", "structure": {"cell": {"a": 5.287, "b": 6.507, "c": 6.523, "alpha": 84.25, "beta": 78.28, "gamma": 77.63}, "sites": [["Ca", "1a", 0, 0, 0], ["Ca", "1a", 0.4962, 0.3882, 0.6091], ["Mg", "1a", 0.9878, 0.6062, 0.4006], ["Al", "1a", 0.4906, 0.7883, 0.2228], ["Al", "1a", 0.5245, 0.8859, 0.6958], ["Si", "1a", 0.0259, 0.0805, 0.5061], ["Si", "1a", 0.4719, 0.3141, 0.1176], ["Si", "1a", 0.966, 0.505, 0.9318], ["O", "1a", 0.0525, 0.5889, 0.6972], ["O", "1a", 0.1278, 0.8957, 0.338], ["O", "1a", 0.2364, 0.3334, 0.98], ["O", "1a", 0.2495, 0.0851, 0.6456], ["O", "1a", 0.3882, 0.4986, 0.2795], ["O", "1a", 0.4202, 0.8016, 0.954], ["O", "1a", 0.5587, 0.0734, 0.1989], ["O", "1a", 0.5956, 0.7224, 0.4879], ["O", "1a", 0.7389, 0.3598, 0.9456], ["O", "1a", 0.7718, 0.0322, 0.6831], ["O", "1a", 0.8635, 0.676, 0.1088], ["O", "1a", 0.9261, 0.3086, 0.4015]], "relaxed_in": "r²SCAN", "starting_structure": "a calculated one from the Alexandria database"}, "values": {"net_doping_per_cm3": [1e+18, 1e+19, 1e+20, 1e+21], "seebeck_coefficient_microvolt_per_K": {"300 K": [-392, -203, -63, null], "600 K": [-483, -288, -116, null], "900 K": [-536, -340, -158, null]}, "seebeck_coefficient_with_scattering_by_density_of_states_microvolt_per_K": {"300 K": [-343, -160, -40, null], "600 K": [-433, -240, -80, null], "900 K": [-485, -290, -113, null]}, "seebeck_coefficient_by_axis_microvolt_per_K": {"best conducting": {"300 K": [-393, -203, -64, null], "600 K": [-484, -288, -118, null], "900 K": [-538, -341, -159, null]}, "second": {"300 K": [-392, -203, -63, null], "600 K": [-483, -287, -116, null], "900 K": [-536, -339, -157, null]}, "third": {"300 K": [-392, -202, -63, null], "600 K": [-482, -287, -116, null], "900 K": [-535, -339, -156, null]}}, "conductivity_over_relaxation_time_1e18_per_ohm_m_s": {"300 K": [0.061, 0.6, 5.7, null], "600 K": [0.059, 0.59, 5.6, null], "900 K": [0.057, 0.57, 5.5, null]}, "conductivity_over_relaxation_time_by_axis_1e18_per_ohm_m_s": {"best conducting": {"300 K": [0.065, 0.65, 6.2, null], "600 K": [0.064, 0.63, 6.1, null], "900 K": [0.062, 0.62, 6.0, null]}, "second": {"300 K": [0.059, 0.59, 5.6, null], "600 K": [0.057, 0.57, 5.5, null], "900 K": [0.055, 0.55, 5.3, null]}, "third": {"300 K": [0.058, 0.57, 5.4, null], "600 K": [0.056, 0.55, 5.3, null], "900 K": [0.054, 0.53, 5.1, null]}}, "fermi_level_above_the_conduction_band_bottom_eV": {"300 K": [-0.05, 0.02, 0.16, null], "600 K": [-0.16, -0.03, 0.15, null], "900 K": [-0.29, -0.11, 0.12, null]}, "conductivity_mass_in_electron_masses": {"300 K": [0.46, 0.47, 0.49, null], "600 K": [0.48, 0.48, 0.5, null], "900 K": [0.5, 0.5, 0.51, null]}, "seebeck_mass_in_electron_masses": {"300 K": [0.46, 0.46, 0.46, null], "600 K": [0.46, 0.46, 0.47, null], "900 K": [0.47, 0.47, 0.47, null]}, "highest_power_factor_over_relaxation_time_1e10_W_per_m_K2_s": {"300 K": 2.8, "600 K": 7.7, "900 K": 14}, "doping_at_that_power_factor_per_cm3": {"300 K": 3e+19, "600 K": 7e+19, "900 K": 1e+20}, "seebeck_coefficient_at_that_power_factor_microvolt_per_K": {"300 K": -129, "600 K": -136, "900 K": -137}, "gap_of_these_bands_eV": 5.86}, "ground_state": {"method": "r²SCAN", "program": "dft", "energy_above_hull_meV_per_atom": 15, "magnetic_order": "none"}, "notes_on_the_results": {"notes": ["The bands have a gap of 5.86 eV, against a gap of 5.86 eV without spin–orbit coupling.", "Within 0.3 eV of their bottom, the conduction bands have minima at Γ (one valley).", "A null Seebeck coefficient at one doping is where the Fermi level would lie over 0.5 eV beyond the gap, which wasn't calculated.", "The remaining notes are on the crystal's structure and ground state.", "Another structure of this formula, one from the Materials Project in space group P-1, lies 10 meV per atom below the crystal."]}, "run_times": {"this_property": ["r²SCAN+SOC single point with band energies, 3 runs (20 atoms, 45 k-points): from 68 s (bands at 111 k-points) to 73 s (bands at 88 k-points) on 16 vCPUs (Intel Xeon), summing to 3.5 min.", "BoltzTraP2, band interpolation and Boltzmann transport (20 atoms, 22 bands, 230 irreducible k-points): 12 s on 4 vCPUs (Intel Xeon).", "BoltzTraP2, band interpolation and search for valleys (20 atoms, 22 bands, 230 irreducible k-points): 5 s on 4 vCPUs (Intel Xeon).", "Together these used 58 vCPU-minutes."]}}